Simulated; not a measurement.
{"formula": "YCoGe2", "space_group": "Cmcm", "property": "Raman spectrum", "method": {"name": "harmonic modes at Γ, from force constants by perturbation theory in r²SCAN", "program": "The DFT code, with our own scripts for the modes and their symmetries", "known_error": "In our tests on 8 metals, half of 23 measured Raman lines were met within 2.1%, but three were 13 to 15% off."}, "notes": ["Only a few kinds of bond are examined in naming a mode's motion, so it may also stretch others.", "The lines' areas aren't calculated.", "The k-points can move a metal's low modes far: in our tests a denser mesh raised one by half in one metal, and made a large imaginary one real in another.", "The remaining notes are on the crystal's structure and ground state.", "r²SCAN puts the magnetic metals Cr, Fe and Co too low in energy beside many of their compounds, so one that has been made can seem unstable, most of all where that element is among its competing phases."], "caution": "Some of these results are doubtful; see the notes after them.", "structure": {"cell": {"a": 4.137, "b": 16.461, "c": 4.114}, "sites": [["Y", "4c", 0, 0.1101, 0.25], ["Co", "4c", 0, 0.3188, 0.25], ["Ge", "4c", 0, 0.4547, 0.25], ["Ge", "4c", 0, 0.7496, 0.25]], "relaxed_in": "r²SCAN", "starting_structure": "a calculated one from the Materials Project"}, "values": {"lines_allowed_by_symmetry": 12, "strongest_line_cm-1": null, "strongest_line_percent_of_area": null, "strongest_line_efficiency_1e-9_per_cm_per_sr": null, "total_efficiency_1e-9_per_cm_per_sr": null, "lines": [{"frequency_cm-1": 45, "symmetry": "B1g", "kinetic_energy_and_motion": "Ge 74%, Y 24%"}, {"frequency_cm-1": 94, "symmetry": "B3g", "kinetic_energy_and_motion": "Ge 43%, Co 40%, Y 17%"}, {"frequency_cm-1": 101, "symmetry": "B1g", "kinetic_energy_and_motion": "Co 51%, Ge 49%"}, {"frequency_cm-1": 109, "symmetry": "B3g", "kinetic_energy_and_motion": "Y 72%, Ge 16%"}, {"frequency_cm-1": 130, "symmetry": "Ag", "kinetic_energy_and_motion": "Y 98%"}, {"frequency_cm-1": 148, "symmetry": "B1g", "kinetic_energy_and_motion": "Y 74%, Ge 23%"}, {"frequency_cm-1": 177, "symmetry": "Ag", "kinetic_energy_and_motion": "Ge 98%"}, {"frequency_cm-1": 195, "symmetry": "Ag", "kinetic_energy_and_motion": "Ge 62%, Co 37%"}, {"frequency_cm-1": 208, "symmetry": "B3g", "kinetic_energy_and_motion": "Ge 89%"}, {"frequency_cm-1": 280, "symmetry": "B1g", "kinetic_energy_and_motion": "Ge 54%, Co 45%; stretches Co–Ge"}, {"frequency_cm-1": 289, "symmetry": "B3g", "kinetic_energy_and_motion": "Ge 52%, Co 47%; stretches Co–Ge"}, {"frequency_cm-1": 321, "symmetry": "Ag", "kinetic_energy_and_motion": "Co 61%, Ge 39%; stretches Co–Ge"}], "optical_modes_by_where_symmetry_allows_them": {"Raman": "4Ag + 4B1g + 4B3g", "infrared": "3B1u + 3B2u + 3B3u"}}, "ground_state": {"method": "r²SCAN", "program": "dft", "energy_above_hull_meV_per_atom": 7, "magnetic_order": "none"}, "notes_on_the_results": {"notes": ["In r²SCAN the crystal has no gap, so any laser would be in resonance.", "A separate calculation of its harmonic spectrum, by frozen waves, found no imaginary mode at its own wavevectors."]}, "run_times": {"this_property": ["r²SCAN DFPT Γ-point phonons with their ground state (8 atoms, 576 k-points): 88 min on 4 vCPUs (Intel Xeon Platinum 8375C)."]}}